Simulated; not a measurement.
{"formula": "Sc6As2PS3", "space_group": "C2/m", "property": "orbital make-up of the electronic states", "method": {"name": "r²SCAN, with Löwdin's projections of the states", "program": "our DFT code", "known_error": "In our tests on 61 crystals, our DFT code and VASP agreed within 0.05 eV on a centre and 1 point on a share nine times in ten, but another choice of orbitals often changes a share by 10 to 60% of itself, and typically moves a centre by 0.1 eV, or by 0.3 for an early metal's d and 0.7 for a metal's p."}, "notes": ["Our DFT code projects the states on free atoms' orbitals, made orthogonal by Löwdin's method, and our own script averages over energy, so counts and shares are approximate.", "A shell's centre is the mean energy of the middle 80% of its filled states, over all its element's atoms, and its marks are the means around their 10% and 90% points. Its count includes its share of the bonds, so a formally empty shell has one too.", "Energies are from the Fermi level, and states are counted down to −17 eV. A shell may have gaps between its marks, so its centre is a mean and needn't be a level. Weight in a distant band can pull a mark far out, and the centre too.", "Densities of states are of both spins, and are converged to about 5%, except beside narrow peaks and in dips. Those at the Fermi level are averaged over about 0.1 eV, so beside a steep edge they take in its tail.", "The rest of the states lies in shells that aren't named, such as most elements' outer s, or in no orbital, as between the atoms. Most metals' empty p shells aren't projected on, so their neighbours' counts and shares take in part of that weight.", "The d shell of Sc is wide enough to take in part of the neighbours' states, so its weight in the filled states and at the Fermi level can be too high."], "values": {"filled_shells": {"Sc 3d": {"electrons_per_atom": 1.9, "centre_eV": -3.47, "lower_mark_eV": null, "upper_mark_eV": -0.4}, "As 4s": {"electrons_per_atom": 1.6, "centre_eV": -11.63, "lower_mark_eV": -12.1, "upper_mark_eV": -10.6}, "As 4p": {"electrons_per_atom": 4.1, "centre_eV": -3.42, "lower_mark_eV": -5.4, "upper_mark_eV": -2.3}, "P 3p": {"electrons_per_atom": 4.1, "centre_eV": -3.61, "lower_mark_eV": -5.3, "upper_mark_eV": -2.6}, "S 3p": {"electrons_per_atom": 4.8, "centre_eV": -5.33, "lower_mark_eV": -6.4, "upper_mark_eV": -3.8}}, "states_at_the_fermi_level_per_eV_per_atom": 0.37, "mean_states_per_eV_per_atom_in_ranges_from_the_fermi_level": {"−1.5 to 0 eV": 0.17, "−0.3 to 0 eV": 0.31, "0 to 0.3 eV": 0.41, "0 to 1.5 eV": 0.78}, "shares_at_the_fermi_level_percent": {"Sc 3d": 85, "S 3p": 4, "As 4p": 3, "P 3p": 1, "the rest": 6}, "states_at_the_fermi_level_per_eV_per_atom_of_its_element": {"Sc 3d": 0.62, "As 4s": 0.003, "As 4p": 0.074, "P 3p": 0.053, "S 3p": 0.06}}, "structure": {"cell": {"a": 16.404, "b": 3.762, "c": 7.535, "beta": 103.2}, "sites": [["Sc", "4i", 0.1631, 0, 0.0795], ["Sc", "4i", 0.1657, 0, 0.5843], ["Sc", "4i", 0.4993, 0, 0.2404], ["As", "4i", 0.3333, 0, 0.6667], ["P", "2a", 0, 0, 0], ["S", "2c", 0, 0, 0.5], ["S", "4i", 0.3327, 0, 0.1665]], "relaxed_in": "r²SCAN", "starting_structure": "a calculated one from the Alexandria database"}, "ground_state": {"method": "r²SCAN", "program": "our DFT code", "energy_above_hull_meV_per_atom": 9, "magnetic_order": "none"}, "notes_on_the_results": {"notes": ["Part of Sc 3d lies far down, among the s bands, which pull its lower mark down to −8.8 eV, so that isn't given as a value.", "Within 1.5 eV of the Fermi level the density of states, per eV and atom and averaged over about 0.1 eV, is highest (1.39) at the upper end of that range. Within 1.5 eV of the Fermi level it is lowest (0.043) at the lower end of that range."]}, "run_times": {"this_property": ["Our DFT code, r²SCAN single point with density of states (12 atoms, 500 k-points, 2,916-point k-mesh for the density of states): 74 s on 16 vCPUs (AMD EPYC)."]}}